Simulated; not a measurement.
{"formula": "CuAmCl6", "space_group": "C2/m", "property": "magnetic ground state among collinear orders", "method": {"name": "r²SCAN+rVV10", "program": "dft", "known_error": "On compounds of Ce, Yb and the actinides in our tests, it told rightly whether a magnet has a net moment or is an antiferromagnet in 29 of 41, and gave moments to 30 of 43 that have no magnetic order."}, "notes": ["The moments are spins alone, and a site's is that within a sphere whose radius is about 0.4 of its atom's shortest bond.", "A label such as Cl1 counts that element's sites, in the structure's order.", "The values with spin–orbit coupling rest on a further run, with no atom moved and the spins started along c. All the others leave it out.", "Nearly all the compounds of Am from which the hull is built are copies of like elements' compounds, so a missing competing phase is likelier than usual.", "r²SCAN binds monovalent Cu in halides too weakly against divalent Cu and the metal, by 0.3 to 0.5 eV for each Cu atom in our tests against measurement. So it makes the real CuCl, CuBr and CuI unstable, and halides with less Cu too stable.", "A partly filled 5f shell has several states in r²SCAN, and a calculation can end in one that is up to 0.1 eV per atom above the lowest, with another gap and another ranking of the magnetic orders. In our tests against measurement, r²SCAN bound trivalent americium too weakly, by about 0.8 eV for each Am atom, and tetravalent by 0.4. So it can make americium divalent where it really isn't.", "The moments on americium are the spins alone, without the orbital moment. In trivalent americium, the usual kind, the orbital moment cancels the spin, so americium may really have no moment.", "r²SCAN puts the filled 5f levels of americium too high and the empty ones too low, so the real gap may be much wider than r²SCAN's, as it was by 1.5 to 2 eV in our tests of three dioxides."], "caution": "Some of these results are doubtful; see the notes after them.", "structure": {"cell": {"a": 6.479, "b": 10.47, "c": 6.299, "beta": 109.09}, "sites": [["Cu", "2a", 0, 0, 0], ["Am", "2d", 0, 0.5, 0.5], ["Cl", "4i", 0.2605, 0, 0.7471], ["Cl", "8j", 0.2102, 0.1572, 0.2263]], "relaxed_in": "r²SCAN+rVV10", "starting_structure": "a guess, made by putting other elements into another crystal's structure, with its cell estimated from like compounds, by learned potentials and a fit to DFT's volumes"}, "values": {"magnetic_order": "ferrimagnetic", "kind_of_order_is_decided_in_this_method": true, "net_moment_μB_per_formula_unit": 4.0, "magnetisation_T": 0.23, "site_moments_μB": {"Cu": -0.62, "Am": 5.19, "Cl1": -0.11, "Cl2": -0.15}, "with_spin_orbit": {"sizes_of_spin_moments_μB": {"Cu": 0.61, "Am": 4.94}, "net_spin_moment_μB_per_formula_unit": 3.85}, "without_it_on_the_same_k_points": {"sizes_of_spin_moments_μB": {"Cu": 0.62, "Am": 5.19}, "net_spin_moment_μB_per_formula_unit": 4.0}, "list_of_orders": [{"order": "the ground state's order (spins opposed in all of the Am–Cu pairs at 3.71 Å, all at 5.20 Å, all at 6.11 Å and none of the Cu–Cu pairs at 6.16 Å)", "energy_meV_per_magnetic_atom": 0}, {"order": "spins opposed in all of the Am–Cu pairs at 3.71 Å, all at 5.20 Å, none at 6.11 Å and all of the Cu–Cu pairs at 6.16 Å", "energy_meV_per_magnetic_atom": 1.9}, {"order": "spins opposed in half of the Am–Cu pairs at 3.71 Å, half at 5.20 Å, half at 6.11 Å and none of the Cu–Cu pairs at 6.16 Å", "energy_meV_per_magnetic_atom": 15.8}]}, "ground_state": {"method": "r²SCAN+rVV10", "program": "dft", "energy_above_hull_meV_per_atom": 74}, "notes_on_the_results": {"notes": ["By their coarse meshes of k-points, the list's energies can be several meV off.", "Spins are opposed in all of the Am–Cu pairs at 3.71 Å and in all at 5.20 Å. The pairs that Cl bridges at over 140° are Am–Cl–Cu at 5.20 Å (179°), all opposed.", "This is the lowest state found from 14 collinear starts. The list's distances and energies, per Cu or Am atom, are from rougher runs with fewer k-points, on the structure relaxed from parallel spins. Some spins of a parallel start turned over by themselves, so there is no relaxed parallel state to compare with. The list leaves out further states, from +15.9 up."]}}